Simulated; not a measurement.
{"formula": "SrSnSi", "space_group": "C2/m", "property": "optical response and colour of a metal", "method": {"name": "r²SCAN", "program": "dft", "known_error": "In our tests on 21 metals, its reflectance near 633 nm missed the measured one by 4 percentage points in the median, but by 19 to 28 in copper, TiN and AuAl₂, and in an earlier test by 38 in VN."}, "notes": ["The spectrum is that of independent particles, without local fields or spin–orbit coupling. The free electrons' damping isn't calculated, but taken as 0.1 eV. The transitions between bands are smeared by 0.1 eV, and their lifetimes, which would smooth peaks and dips, are left out.", "A reflectance is a flat surface's at normal incidence, and the colour is that of its mirror reflection in daylight. They and ε are means over polarisations. The film is free-standing and has that mean ε, and the sunlight is AM1.5G. The sphere is far smaller than the wavelength, and a value for a range is a mean over photon energy.", "The lowest plasmon is taken as the first energy at which ε₁ rises through zero with an ε₂ under 2, or under 5 if that zero is sharp. The strongest peak of energy loss can lie far higher. Over 8 eV ε₁ often grazes zero, so the plasmon can be many eV wide, and another zero could have counted. Its energy hasn't been tested against measurement."], "values": {"unscreened_plasma_energy_of_free_electrons_eV": 1.54, "least_unscreened_plasma_energy_over_polarisations_eV": 1.03, "polarisation_of_plasmon_and_onset": "in the direction in which the crystal conducts best", "lowest_plasmon_eV": 12.7, "interband_onset_eV": null, "reflectance_percent": {"450 nm": 50, "550 nm": 50, "633 nm": 49, "650 nm": 49}, "permittivity_at_633_nm": {"ε1": 21, "ε2": 18}, "interband_ε2": {"0.5 eV": 1.6, "0.75 eV": 2.8, "1 eV": 4.7, "1.25 eV": 7.2, "1.5 eV": 8.2, "2 eV": 19, "3 eV": 23, "5 eV": 7.0}, "colour_CIELAB": {"L*": 76, "a*": -1, "b*": 0, "C*": 1}, "sunlight_absorbed_by_an_opaque_piece_percent": 55, "daylight_through_a_10_nm_film_percent": 19, "width_of_hyperbolic_range_eV": 0.01, "absorption_of_a_small_sphere_in_water_um2_per_um3": {"400 to 700 nm": 8.5, "700 to 1350 nm": 1.8}, "mean_interband_ε2_from_800_to_2500_nm": 5.1}, "structure": {"cell": {"a": 13.004, "b": 4.286, "c": 7.397, "beta": 124.26}, "sites": [["Sr", "4i", 0.2374, 0, 0.2525], ["Sn", "4i", 0.4592, 0, 0.1499], ["Si", "4i", 0.0567, 0, 0.4159]], "relaxed_in": "r²SCAN", "starting_structure": "a calculated one from the Alexandria database"}, "ground_state": {"method": "r²SCAN", "program": "dft", "energy_above_hull_meV_per_atom": 68, "magnetic_order": "none"}, "notes_on_the_results": {"notes": ["The free electrons' plasma energy is 1.54 eV (1.9 at 3° from c, 1.5 along b and 1.0 nearly perpendicular to the bc plane). The plasmon is given for light polarised in the direction in which the crystal conducts best. That polarisation's ε₁ first rises through zero at 0.42 eV, but with an ε₂ of 5.9 that is too damped to count as a plasmon. The lowest zero that is sharp, or has little loss, is the plasmon at 12.70 eV.", "Up to 8 eV, the mean ε₂ of the transitions between bands has a local peak of 23 at 3.0 eV. For light polarised in the direction in which the crystal conducts best, the ε₂ of the transitions between bands is already over 1 at 0.3 eV, the lowest energy that is looked at, so no onset is given. A clear window, in which it stays under 1 just above the plasmon, is looked for only where the plasmon lies under 5 eV.", "At 633 nm, depending on the polarisation, the reflectance runs from 46 to 51%, a contrast of 5 points.", "The absorption of a small sphere of it in water has no strong, clear peak between 0.5 and 5 eV, but rises to 68 μm² per μm³ by 5 eV. The sphere's plasmon needs ε₁ near −3.5 and a small ε₂.", "From 2.90 eV to 4.48 eV, ε₁ is negative for one polarisation and positive for another, and that is the widest of several such stretches. But to count as hyperbolic it has to be larger in size than ε₂ in both, and no such range is 0.05 eV wide. Within that stretch it comes nearest at 3.88 eV, where ε is −9.2 + 13i along b and 4.2 + 10i perpendicular to the bc plane."]}, "run_times": {"this_property": ["r²SCAN single point with independent-particle optics (6 atoms, 320 k-points, 80-point k-mesh for the optics, 86 bands, k·p interpolation between the k-points): 50 s on 4 vCPUs (Intel Xeon)."]}}